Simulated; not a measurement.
{"series": "Fluorite oxides with 4 Ce on cation sites, in a cell of 32 formula units, as a (111) film at +2% strain", "what_changes": "the host", "about": "These values are gathered from the members' own records, and the series may have further members that aren't given here. A pair of members is compared in the methods that have both. The methods disagree on it if two put it in opposite orders, each by more than any stated margin, and it's otherwise too close to tell if one is within that margin. Signs are counted likewise. A percentage is null where the mean size is within the margin. Agreement between methods doesn't show that they're right.", "quantities": [{"quantity": "the monoclinic (P2₁/c) phase's energy over that of the polar phase in the film's named orientation, in meV per formula unit"}, {"quantity": "the tetragonal (P4₂/nmc) phase's energy over that of the polar phase in the film's named orientation, in meV per formula unit"}, {"quantity": "the best-oriented polar phase's energy over that of the polar phase in the film's named orientation, in meV per formula unit"}, {"quantity": "the polar phase's gap, in eV", "methods_and_checks": ["DFT, from structures that the learned potential PET-MAD proposed. Each semilocal functional has its own relaxations, and any other method is a single point on those of r²SCAN+rVV10. A film is a bulk cell, strained from its own composition's stress-free polar phase. The gap counts a defect's level. The nearest checks against measurements follow. The HSE06 gap, against a film of Hf0.5Zr0.5O2: 6% too high on 1 value (mark 10%). This met our marks."], "members": [{"member": "Hf0.5Zr0.5O2"}, {"member": "HfO2"}, {"member": "ZrO2"}], "agreement": {"margin": 0.03, "all methods": {"on_each_member's_sign": {"agree": 3, "disagree": 0}, "on_each_pair's_order": {"agree": 0, "disagree": 0, "too_close_to_tell": 3}}}}, {"quantity": "the barrier to uniform reversal by the tetragonal structure, in meV per formula unit"}, {"quantity": "the barrier to uniform reversal across the cation planes, in meV per formula unit"}, {"quantity": "the barrier on the lowest free path found, in meV per formula unit"}, {"quantity": "the polarisation that reverses by the tetragonal structure, in μC/cm²", "methods_and_checks": ["DFT, from structures that the learned potential PET-MAD proposed. Each semilocal functional has its own relaxations, and any other method is a single point on those of r²SCAN+rVV10. A film is a bulk cell, strained from its own composition's stress-free polar phase. The nearest checks against measurements follow, for r²SCAN+rVV10. The polarisation by the tetragonal route, against spontaneous ones inferred from Y-doped HfO2 films: 12% off on 3 values (mark 20%). This met our marks. That polarisation, against √3 times the remanent one of (111) HfO2 films with Ce, Y or Zr: 2.1 times as large on 5 values (mark 20%); the changes are 46% off; 2 of 2 go the right way. This missed our marks. A remanent value counts only the part of a film that is polar and switches."], "members": [{"member": "Hf0.5Zr0.5O2"}, {"member": "HfO2"}, {"member": "ZrO2"}], "agreement": {"margin": 0.3, "all methods": {"on_each_member's_sign": {"agree": 3, "disagree": 0}, "on_each_pair's_order": {"agree": 3, "disagree": 0}}}}, {"quantity": "the polarisation that reverses across the cation planes, in μC/cm²", "methods_and_checks": ["DFT, from structures that the learned potential PET-MAD proposed. Each semilocal functional has its own relaxations, and any other method is a single point on those of r²SCAN+rVV10. A film is a bulk cell, strained from its own composition's stress-free polar phase. The nearest checks against measurements follow, for r²SCAN+rVV10. The polarisation by the tetragonal route, against spontaneous ones inferred from Y-doped HfO2 films: 12% off on 3 values (mark 20%). This met our marks. That polarisation, against √3 times the remanent one of (111) HfO2 films with Ce, Y or Zr: 2.1 times as large on 5 values (mark 20%); the changes are 46% off; 2 of 2 go the right way. This missed our marks. A remanent value counts only the part of a film that is polar and switches."], "members": [{"member": "Hf0.5Zr0.5O2"}, {"member": "HfO2"}, {"member": "ZrO2"}], "agreement": {"margin": 0.3, "all methods": {"on_each_member's_sign": {"agree": 3, "disagree": 0}, "on_each_pair's_order": {"agree": 1, "disagree": 0, "too_close_to_tell": 2}}}}]}